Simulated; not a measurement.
{"formula": "HgCdI2", "space_group": "R3m", "property": "spin–orbit splittings at the band edges", "method": {"name": "r²SCAN with spin–orbit coupling", "program": "dft", "known_error": "In our tests on 11 semiconductors with no atom heavier than tellurium, r²SCAN's split-off energies were typically 5% under the measured ones (in Carrier and Wei, arXiv:cond-mat/0403409), while its gaps are usually too narrow, and its spin splittings have had only one test against measurement (Sakano et al., arXiv:1205.3005)."}, "notes": ["The bands, and so the gap, were made self-consistent with spin–orbit coupling, with no atom moved.", "Coordinates of k are in the reciprocal axes of the conventional cell.", "The remaining notes are on the crystal's structure and ground state.", "The gap of a halide in r²SCAN+rVV10 is typically 25 to 35% too narrow, by our tests."], "caution": "The crystal's structure or ground state is in some doubt; see the notes after the results.", "values": {"r²SCAN_gap_without_the_coupling_eV": 2.19, "r²SCAN_gap_with_the_coupling_eV": 2.11, "valence_top_at": "near k = (0, 0.18, 1.32)", "conduction_bottom_at": "near k = (0, 0.49, 0.85)", "valence_spin_splitting_meV": 6, "conduction_spin_splitting_meV": 28, "conduction_spin_splitting_coefficient_α_eV_Å": 0.38}, "structure": {"cell": {"a": 4.197, "c": 28.6}, "sites": [["Hg", "3a", 0, 0, 0], ["Cd", "3a", 0, 0, 0.1671], ["I", "3a", 0, 0, 0.5615], ["I", "3a", 0, 0, 0.7728]], "relaxed_in": "r²SCAN+rVV10", "starting_structure": "a calculated one from the Alexandria database"}, "ground_state": {"method": "r²SCAN+rVV10", "program": "dft", "energy_above_hull_meV_per_atom": 87, "magnetic_order": "none"}, "notes_on_the_results": {"notes": ["Without the coupling, neither edge is a threefold level that lies clear of the other bands, so no split-off energy is given.", "Spins at the valence edge: the band's two branches lie 6.4 meV apart. The edge is a valley away from the k-points at which time reversal makes them meet, so it has no linear coefficient.", "Spins at the conduction edge: the band's two branches lie 28 meV apart. The edge lies 0.041 Å⁻¹ from the zone-boundary point k = (0, 0.5, 1), where time reversal makes them meet, and 4.7 meV lower than the band there. Near that point they part by 2αk, with a linear coefficient α of 0.38 eV Å along [1 2 2], 0.15 along [1 0 0], and next to nothing at right angles to both. The spins mix Rashba's pattern with Dresselhaus's. Their component along any one axis makes up at most 86% of their squared length, with each direction of k weighted by its splitting squared. The points that are equivalent to it, or nearly, have other axes, and over them all the share is 45%. Rashba's pattern makes up 81% of the spins' squared length, with the same weights.", "The remaining notes are on the crystal's structure and ground state.", "The crystal's strongest bonds, judged by their lengths, formed layers before its relaxation, and now form a three-dimensional network."]}, "run_times": {"this_property": ["r²SCAN single point, 2 runs (4 atoms): 6 s (100 k-points) and 12 s (338 k-points) on 4 vCPUs (Intel Xeon).", "r²SCAN single point with band energies, 2 runs (4 atoms, 100 k-points): 9 s (bands at 61 k-points) and 10 s (bands at 27 k-points) on 4 vCPUs (Intel Xeon).", "r²SCAN+SOC single point with band energies (4 atoms, 100 k-points, with a search for the band edges over many further k-points): 8 s on 16 vCPUs (AMD EPYC).", "Together these used 4.6 vCPU-minutes."]}}